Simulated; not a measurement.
{"formula": "Sc3IrSi3", "space_group": "Pnma", "property": "Bader charges", "method": {"name": "r²SCAN, with Bader's analysis of the density", "program": "our DFT code", "known_error": "In our tests on over 100 crystals, our DFT code's and VASP's mean charges of an element differed by 0.01 e in the median, and by about 0.3 e at most, in perchlorates, where our DFT code's match a calculation with all the electrons."}, "notes": ["Sites are numbered by element in the order of the structure's list, and are given only where an element's atoms differ by 0.05 e or more.", "A Bader charge is not an oxidation state: in a salt it's usually smaller, and in an alloy it also counts how the atoms share the space.", "Our own script averages the atoms' charges, and gives any maximum of the density on a bond between two like atoms of a non-metal or metalloid to those atoms.", "Electrons between the atoms, as in an electride, count as an atom's unless the density has a maximum there.", "The values leave out spin–orbit coupling."], "values": {"mean_charges_e": {"Sc": 1.52, "Ir": -2.18, "Si": -0.79}, "charges_of_unlike_sites_e": {"Sc1": 1.54, "Sc2": 1.48, "Sc3": 1.53, "Si1": -1.29, "Si2": -0.24, "Si3": -0.83}, "mean_basin_volumes_Å3": {"Sc": 11.3, "Ir": 26.1, "Si": 19.7}}, "structure": {"cell": {"a": 11.626, "b": 4.036, "c": 10.161}, "sites": [["Sc", "4c", 0.02, 0.25, 0.1223], ["Sc", "4c", 0.1023, 0.25, 0.419], ["Sc", "4c", 0.2996, 0.25, 0.158], ["Ir", "4c", 0.177, 0.25, 0.8887], ["Si", "4c", 0.0453, 0.25, 0.6936], ["Si", "4c", 0.3217, 0.25, 0.5125], ["Si", "4c", 0.3417, 0.25, 0.7487]], "relaxed_in": "r²SCAN", "starting_structure": "a calculated one from the Materials Project"}, "ground_state": {"method": "r²SCAN", "program": "our DFT code", "energy_above_hull_meV_per_atom": 0, "magnetic_order": "none"}, "run_times": {"this_property": ["Our DFT code, r²SCAN single point with Bader charges (28 atoms, 216 k-points): 30 s on 16 vCPUs (AMD EPYC)."]}}